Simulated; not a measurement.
{"formula": "BaCa4Rh2", "space_group": "Ima2", "property": "orbital make-up of the electronic states", "method": {"name": "r²SCAN, with Löwdin's projections of the states", "program": "our DFT code", "known_error": "In our tests on 61 crystals, our DFT code and VASP agreed within 0.05 eV on a centre and 1 point on a share nine times in ten, but another choice of orbitals often changes a share by 10 to 60% of itself, and typically moves a centre by 0.1 eV, or by 0.3 for an early metal's d and 0.7 for a metal's p."}, "notes": ["Our DFT code projects the states on free atoms' orbitals, made orthogonal by Löwdin's method, and our own script averages over energy, so counts and shares are approximate.", "A shell's centre is the mean energy of the middle 80% of its filled states, over all its element's atoms, and its marks are the means around their 10% and 90% points. Its count includes its share of the bonds, so a formally empty shell has one too.", "Energies are from the Fermi level, and states are counted down to −12 eV, or −17 for Ba 5p. A shell may have gaps between its marks, so its centre is a mean and needn't be a level. Weight in a distant band can pull a mark far out, and the centre too.", "Densities of states are of both spins, and are converged to about 5%, except beside narrow peaks and in dips. Those at the Fermi level are averaged over about 0.1 eV, so beside a steep edge they take in its tail.", "The rest of the states lies in shells that aren't named, such as most elements' outer s, or in no orbital, as between the atoms. Most metals' empty p shells aren't projected on, so their neighbours' counts and shares take in part of that weight.", "The empty d shells of Ba and Ca are projected on for the shares, and not for the counts.", "The d shells of Ba and Ca are wide enough to take in part of the neighbours' states, so their weight at the Fermi level can be too high.", "These states are calculated without spin–orbit coupling, which would split Ba 5p."], "values": {"filled_shells": {"Ba 5p": {"electrons_per_atom": 6.0, "centre_eV": -14.05, "lower_mark_eV": -14.1, "upper_mark_eV": -14.0}, "Rh 4d": {"electrons_per_atom": 9.1, "centre_eV": -1.73, "lower_mark_eV": -2.2, "upper_mark_eV": -1.2}}, "states_at_the_fermi_level_per_eV_per_atom": 0.58, "mean_states_per_eV_per_atom_in_ranges_from_the_fermi_level": {"−1.5 to 0 eV": 0.76, "−0.3 to 0 eV": 0.54, "0 to 0.3 eV": 0.55, "0 to 1.5 eV": 0.74}, "shares_at_the_fermi_level_percent": {"Ca 3d": 35, "Ba 5d": 20, "Rh 4d": 10, "the rest": 35}, "states_at_the_fermi_level_per_eV_per_atom_of_its_element": {"Ba 5d": 0.81, "Ca 3d": 0.36, "Rh 4d": 0.21}}, "structure": {"cell": {"a": 8.148, "b": 16.93, "c": 6.575}, "sites": [["Ba", "4b", 0.25, 0.109, 0], ["Ca", "4b", 0.25, 0.5062, -0.012], ["Ca", "4b", 0.25, 0.6137, 0.5073], ["Ca", "8c", 0.013, 0.6819, 0.9613], ["Rh", "4a", 0, 0, 0.2057], ["Rh", "4b", 0.25, 0.743, 0.2234]], "relaxed_in": "r²SCAN", "starting_structure": "a calculated one from the Alexandria database"}, "ground_state": {"method": "r²SCAN", "program": "our DFT code", "energy_above_hull_meV_per_atom": 86, "magnetic_order": "none"}, "notes_on_the_results": {"notes": ["Within 1.5 eV of the Fermi level the density of states, per eV and atom and averaged over about 0.1 eV, is highest (3.30) at the lower end of that range. Within 1.5 eV of the Fermi level it is lowest (0.47) at −0.75 eV."]}, "run_times": {"this_property": ["Our DFT code, r²SCAN single point with density of states, 2 runs (14 atoms, 6×6×6 k-mesh, 11×11×11 k-mesh for the density of states): 91 s to 3.8 min each on 16 vCPUs.", "Of these, the runs added for the analysis of the shells (methods run: r²SCAN) used 24 vCPU-minutes.", "Of these, the runs added for the analysis of the Fermi level (methods run: r²SCAN) used 60 vCPU-minutes.", "A calculation may also rest on runs that weren't added for it."]}}